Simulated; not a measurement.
{"step": "NiCl* + H* → Ni* + HCl*", "face": "NiSi₂(111)", "about": "Part of a network of reactions for the thermal atomic layer deposition of NiSi2 on itself. In rev-vdW-DF2 it had the lowest surface energy of 18 endings of 9 low-index faces that aren't polar, each in its smallest cell, at chemical potentials midway between those of the film's equilibria with its two neighbouring solids. In rev-vdW-DF2's tests of this slab with Cl, CO and an adatom, a finer k-mesh than the energies' moved an energy of adsorption by up to 0.02 eV (2.5%), a wider cell (where the site was the same) by 0.009 eV (1.1%), and more held layers by 0.01 eV (1.2%), where the percentages are of those energies' mean size.", "method": "Plane-wave PAW DFT in our DFT code. rev-vdW-DF2 made the structures and vibrations, from starts that learned potentials proposed, and r²SCAN+rVV10, optB88-vdW and RPBE are single points on those structures. optB88-vdW is close kin to rev-vdW-DF2, so their agreement shows little, and RPBE has no dispersion, so it binds large fragments too weakly. A star marks what is adsorbed. Each fragment is alone in its cell on a clean face, where a film that grows is crowded and rough. Energies are electronic, with no zero-point energy unless they say so. The slab is Ni36Si72, with its lowest 54 atoms held, in a cell of 1.15 nm² by 27.5 Å, with a dipole correction. Its k-mesh is 2×2 shifted for structures and 3×3 shifted for energies, which are extrapolated from a Gaussian smearing of 0.2 eV. Each energy had a search for lower electronic states. rev-vdW-DF2's also tested for a magnet, and the other methods have spin only where it found one. Wavenumbers are with the slab held still, so by the reduced mass the stretch of a bond to one of its atoms is too low, by up to about half where that atom is much the lighter. Reactants and products are each at their lowest found, and apart, from runs that aren't among those timed here. Atoms count as bonded within 1.22 times the sum of their covalent radii plus 0.1 Å, and hollows of different stacking aren't told apart.", "search": "The learned potential PET-MAD began 18 scans and 40 guesses with the bonds half made, and refined the lowest, which it also tried at 24 other places. Another learned potential climbed from 32 copies of the lowest tops. DFT tried 2 of the lowest paths, and a lower one may exist. Moves between sites and conformers are taken to be faster than the step. One calculator jumped between all these structures, which is the likely cause of any warning on its trajectory's energy.", "known_errors": ["Against 15 barriers of small molecules on Ru, Rh, Ir and NiAl, derived from measurements (three are those of functionals that match molecular beams, one of them RPBE), the mean absolute error was 0.41 eV (46% of the mean size) in rev-vdW-DF2, 0.50 (55%) in r²SCAN+rVV10, 0.35 (39%) in optB88-vdW and 0.16 (18%) in RPBE. On average rev-vdW-DF2 put the 7 from the gas 0.56 eV (77%) too low, the 5 splittings on the surface 0.29 eV (31%) too low and the 3 recombinations 0.28 eV (22%) too high. In rev-vdW-DF2, 29 differences between them of over 0.2 eV (0.87 on average) were 58% off, and 86% had the right sign. So rev-vdW-DF2 missed our pass mark (0.2 eV and 25%, with differences under 50% off and 85% right in sign). RPBE met it. Trends between faces are barely tested. No measured case had a halogen, a precursor or a large ligand, or was on Mo or a silicide.", "In all 26 whole reactions that were checked against tabulated enthalpies (of metal halides, carbonyls and RuO₄), all four methods put the way from the gaseous precursor to the film too far uphill, by a mean 1.6 to 1.9 eV a molecule (47% to 57% of the mean size). Their spread doesn't show this error, and how it's shared among the steps is unknown.", "A random 162 steps were searched again on PET-MAD alone, about three times as hard and from another seed. In rev-vdW-DF2 its top was over 0.1 eV lower (about 14% of a typical barrier) in 24, and that much higher in 11. Only 10 of the lower ones were converged saddles that lead to the products, and those were at most 0.5 eV lower.", "As a test of the program alone, VASP made r²SCAN+rVV10 single points on the same structures for 1099 steps of smaller fragments without spin. Its barriers differed from our DFT code's by a mean 0.004 eV (0.6% of their mean size), and by at most 0.03."], "outcome": "On the lowest proposed path DFT couldn't converge this step's saddle, so the barrier is only an estimate, which may be too high or too low. The top is no stationary point: DFT relaxed it with its reacting coordinates held where PET-MAD's path was highest, and with springs on any other bond within the adsorbate that was about to part. ", "reaction_energy_eV": {"rev-vdW-DF2": 1.16, "r²SCAN+rVV10": 1.35, "optB88-vdW": 1.2, "RPBE": 0.98, "range": "0.37 eV, 32% of their mean size (0.19 eV without RPBE)", "signs": "agree"}, "in_rev-vdW-DF2": {"apart": {"NiCl*": "Ni to 3 Ni and 4 Si; Cl to 1 Si", "H*": "H to 1 Si", "Ni*": "Ni to 3 Ni and 4 Si", "HCl*": "no bond to the slab"}, "at_the_top": {"bonds_to_the_slab_Å": {"Ni1–Si(s)": [2.26, 2.33, 2.34, 2.36], "Ni1–Ni(s)": [2.62, 2.64, 2.65], "H3–Si(s)": [1.86]}, "own_bonds_Å": {"Ni1–Cl2": 2.31, "Ni1–H3": 1.67}, "bader_charge_e": -0.46, "bader_charges_e": {"Ni1": -0.02, "Cl2": -0.44, "H3": -0.0}, "work_function_eV": {"clean": 4.74, "with_it": 5.24}, "d_band_centre_of_the_bonded_atoms_when_clean_eV": -2.67, "largest_move_of_a_slab_atom_Å": 0.16, "wavenumbers_cm-1": "617i 44 76 152 158 173 305 461 1094", "structure_Å": "Ni1 0.00 0.00 0.67; Cl2 0.11 -0.29 2.95; H3 0.07 -1.36 1.63; Si(s) 0.00 -0.02 -1.60; Ni(s) -1.92 -1.11 -0.77; Ni(s) 1.92 -1.11 -0.78; Ni(s) 0.00 2.21 -0.74; Si(s) 0.00 -2.26 0.01; Si(s) -1.95 1.12 0.05; Si(s) 1.95 1.12 0.04"}}, "run_times": ["a search for a fragment's poses with the learned potential PET-MAD (110 atoms): 280 s on 16 vCPUs (AMD EPYC).", "a search for a step's saddles with the learned potential PET-MAD (111 atoms): 2,033 s on 16 vCPUs (AMD EPYC).", "rev-vdW-DF2 search for a saddle and its ends in our DFT code, with the learned potential PET-MAD choosing the steps (111 atoms): 3,493 s on 16 vCPUs (AMD EPYC).", "rev-vdW-DF2 relaxation of a slab in our DFT code (108 atoms): 33 s on 16 vCPUs (AMD EPYC).", "rev-vdW-DF2 single point on a slab in our DFT code, with a search for lower electronic states, 3 runs (108 to 111 atoms): 26 to 454 s each on 16 vCPUs (AMD EPYC, Intel Xeon).", "r²SCAN+rVV10 single point on a slab in our DFT code, with a search for lower electronic states, 2 runs (108 to 111 atoms): 128 to 182 s each on 16 vCPUs (AMD EPYC).", "optB88-vdW single point on a slab in our DFT code, with a search for lower electronic states, 2 runs (108 to 111 atoms): 46 to 47 s each on 16 vCPUs (AMD EPYC).", "RPBE single point on a slab in our DFT code, with a search for lower electronic states, 2 runs (108 to 111 atoms): 42 to 45 s each on 16 vCPUs (AMD EPYC).", "searches for saddles and their ends with a learned potential, and not DFT (111 atoms): 17 s on one shared H100.", "rev-vdW-DF2 force constants of an adsorbate by finite differences in our DFT code (111 atoms): 964 s on 16 vCPUs (Intel Xeon)."]}